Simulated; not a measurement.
{"formula": "Bi14Mo5O36", "space_group": "C2", "property": "surface energy and band edges", "of": {"face": "(1 0 0)", "terminations": ["O, with Bi at 0.44 Å, O at 0.87 Å and MoO2 at 1.34 Å beneath it as cut", "O, with Bi at 0.23 Å beneath it as cut"]}, "method": {"name": "r²SCAN on a slab, with HSE06 for the band edges that are marked so", "program": "dft", "known_error": "In our tests on ten faces, ionisation energies were on average 0.4 eV off in HSE06 and 0.8 in r²SCAN, and up to 1.1 and 1.7 too low (MgO), and seven faces' affinities 0.3 and 0.4 eV off on average, and up to 0.9 and 1.2; the surface energy is untested."}, "notes": ["The cut parts a slightly buckled plane of atoms, and a face that ends in the whole plane can have very different values.", "The cut breaks 10.2 Bi–O (2.22 to 2.64 Å) bonds per nm², besides 6.1 Bi–O (2.71 to 2.82 Å) contacts, for the two new faces together.", "The slab's two sides differ, so its energy and stress are their means, and any pair of numbers is in the order of the terminations.", "The slab is bare and stoichiometric. A learned potential (PET-OMat) chose its cut and starting positions, from which r²SCAN relaxed it, with its middle held. A reconstruction may have been missed."], "structure": {"cell": {"a": 34.482, "b": 5.665, "c": 8.664, "beta": 99.48}, "sites": [["Bi", "4c", 0.0263, 0, 0.327], ["Bi", "4c", 0.0518, 0.5, 0.6067], ["Bi", "4c", 0.1049, 0.4772, 0.2676], ["Bi", "4c", 0.1301, 0.9735, 0.557], ["Bi", "4c", 0.1805, 0.0077, 0.2252], ["Bi", "4c", 0.2101, 0.5616, 0.5322], ["Bi", "4c", 0.2414, 0.0032, 0.8111], ["Mo", "2a", 0, 0.4906, 0], ["Mo", "4c", 0.0813, 0.9862, 0.94], ["Mo", "4c", 0.1611, 0.5157, 0.9007], ["O", "2b", 0, 0.2136, 0.5], ["O", "2b", 0, 0.7106, 0.5], ["O", "4c", 0.0137, 0.3199, 0.8451], ["O", "4c", 0.0393, 0.6707, 0.0896], ["O", "4c", 0.0451, 0.8552, 0.7942], ["O", "4c", 0.0683, 0.1389, 0.1049], ["O", "4c", 0.0733, 0.2666, 0.4287], ["O", "4c", 0.0764, 0.7555, 0.4466], ["O", "4c", 0.1052, 0.1895, 0.8351], ["O", "4c", 0.1181, 0.7768, 0.0165], ["O", "4c", 0.1282, 0.6139, 0.7291], ["O", "4c", 0.1497, 0.2128, 0.3777], ["O", "4c", 0.1525, 0.7272, 0.3924], ["O", "4c", 0.1559, 0.3711, 0.0839], ["O", "4c", 0.1918, 0.3157, 0.819], ["O", "4c", 0.195, 0.7467, 0.9577], ["O", "4c", 0.198, 0.9095, 0.6251], ["O", "4c", 0.2317, 0.7313, 0.3422], ["O", "4c", 0.2329, 0.2142, 0.3064]], "relaxed_in": "r²SCAN", "starting_structure": "a calculated one from the Materials Project", "slab": {"atoms": 110, "thickness_A": 34.0, "surface_cell": {"a": 5.66, "b": 8.66, "gamma": 90.0}}}, "values": {"mean_surface_energy_J_per_m2": 0.4, "ionisation_energy_eV": [6.63, 6.4], "electron_affinity_eV": [3.79, 3.56], "ionisation_energy_hse06_eV": [7.11, 6.89], "electron_affinity_hse06_eV": [3.47, 3.25], "mean_tensile_surface_stress_averaged_over_directions_N_per_m": -0.6, "outer_atoms_move_out_from_slab_middle_A": [{"O": -0.14}, {"O": 0.03}]}, "ground_state": {"method": "r²SCAN", "program": "dft", "energy_above_hull_meV_per_atom": 1, "magnetic_order": "none"}, "notes_on_the_results": {"notes": ["The values leave out spin–orbit coupling, which takes the crystal's gap from 2.85 to 2.75 eV, and can move both band edges.", "Another cut of this face gives 0.41 J/m², as the mean of its two sides.", "The remaining notes are on the crystal's structure and ground state.", "Without spin–orbit coupling, a wide gap in r²SCAN of an oxide of Bi is typically within about 10% of the measured edge of absorption."]}, "run_times": {"this_property": ["The learned potential PET-OMat, first guess at the structure, which DFT may not use (55 atoms): 21 s on 4 vCPUs (Intel Xeon).", "The learned potential PET-OMat, screening and relaxations of candidate slabs, 6 runs: from 11 s (at most 128 atoms) to 16 min (at most 128 atoms, 8 faces) on 16 vCPUs, summing to 42 min.", "r²SCAN single point, 25 runs: from 17 s (55 atoms, 6 k-points, cell with vacuum) to 20 min (165 atoms, 30 k-points, cell with vacuum) on 16 vCPUs (AMD EPYC), summing to 1.9 h.", "r²SCAN single point, 3 runs (cell with vacuum): from 12 min (165 atoms, 40 k-points) to 47 min (275 atoms, 18 k-points) on 32 vCPUs, summing to 85 min.", "r²SCAN relaxation in a fixed cell, 7 runs (cell with vacuum): from 40 s (55 atoms, 6 k-points, 9 steps) to 39 min (165 atoms, 8 k-points, 14 steps) on 16 vCPUs, summing to 61 min.", "r²SCAN single point with band energies, 4 runs: from 30 s (55 atoms, 15 k-points, bands at 1 k-point) to 17 min (165 atoms, 30 k-points, bands at 14 k-points, cell with vacuum) on 16 vCPUs (AMD EPYC), summing to 26 min.", "HSE06 single point with band energies (55 atoms, 15 k-points, bands at 6 k-points): 3.0 min on 32 vCPUs (AMD EPYC).", "HSE06 single point, 2 runs (55 atoms, 6 k-points, cell with vacuum): 18 to 21 min each on 16 vCPUs (AMD EPYC).", "Together these used 123 vCPU-hours.", "These runs were for 7 cuts of its faces together."]}}